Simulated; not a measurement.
{"formula": "Cs4AgBi", "space_group": "C2/c", "property": "Bader charges", "method": {"name": "r²SCAN, with Bader's analysis of the density", "program": "our DFT code", "known_error": "In our tests on over 100 crystals, our DFT code's and VASP's mean charges of an element differed by 0.01 e in the median, and by about 0.3 e at most, in perchlorates, where our DFT code's match a calculation with all the electrons."}, "notes": ["A Bader charge is not an oxidation state: in a salt it's usually smaller, and in an alloy it also counts how the atoms share the space.", "Our own script averages the atoms' charges, and gives any maximum of the density on a bond between two like atoms of a non-metal or metalloid to those atoms.", "The values leave out spin–orbit coupling.", "The remaining notes are on the crystal's structure and ground state.", "The ground state's two gaps alone don't show whether spin–orbit coupling has inverted the bands.", "In an intermetallic compound, boride, carbide or silicide of a transition metal, the gap in r²SCAN can be too wide as well as too narrow."], "caution": "The crystal's structure or ground state is in some doubt; see the notes after the results.", "values": {"mean_charges_e": {"Cs": 0.64, "Ag": -0.74, "Bi": -1.83}, "mean_basin_volumes_Å3": {"Cs": 46.8, "Ag": 45.0, "Bi": 83.2}}, "structure": {"cell": {"a": 11.148, "b": 17.328, "c": 6.999, "beta": 109.36}, "sites": [["Cs", "8f", 0.1282, 0.1764, 0.0851], ["Cs", "8f", 0.1856, 0.4346, 0.3392], ["Ag", "4e", 0, -0.0047, 0.25], ["Bi", "4e", 0, 0.6399, 0.25]], "relaxed_in": "r²SCAN", "starting_structure": "a calculated one from the Alexandria database"}, "ground_state": {"method": "r²SCAN", "program": "our DFT code", "energy_above_hull_meV_per_atom": 51, "magnetic_order": "none"}, "notes_on_the_results": {"notes": ["The remaining notes are on the crystal's structure and ground state.", "The crystal's relaxation moved far from the starting structure."]}, "run_times": {"this_property": ["Our DFT code, r²SCAN single point with Bader charges (12 atoms, 72 k-points): 15 s on 16 vCPUs (Intel Xeon)."]}}